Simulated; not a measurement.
{"formula": "Rb2YZn3F12", "space_group": "R-3m", "property": "orbital make-up of the electronic states", "method": {"name": "r²SCAN, with Löwdin's projections of the states", "program": "our DFT code", "known_error": "In our tests on 61 crystals, our DFT code and VASP agreed within 0.05 eV on a centre and 1 point on a share nine times in ten, but another choice of orbitals often changes a share by 10 to 60% of itself, and typically moves a centre by 0.1 eV, or by 0.3 for an early metal's d and 0.7 for a metal's p."}, "notes": ["Our DFT code projects the states on free atoms' orbitals, made orthogonal by Löwdin's method, and our own script averages over energy, so counts and shares are approximate."], "caution": "The crystal's structure or ground state is in some doubt; see the notes after the results.", "values": {"filled_shells": null, "shares_at_the_fermi_level_percent": null}, "structure": {"cell": {"a": 7.333, "c": 18.651}, "sites": [["Rb", "6c", 0, 0, 0.3865], ["Y", "3a", 0, 0, 0], ["Zn", "9d", 0.5, 0, 0.5], ["F", "18h", 0.1298, 0.8702, 0.1743], ["F", "18h", 0.149, 0.851, 0.9421]], "relaxed_in": "r²SCAN", "starting_structure": "a calculated one from the Alexandria database"}, "ground_state": {"method": "r²SCAN", "program": "our DFT code", "energy_above_hull_meV_per_atom": 46, "magnetic_order": "none"}, "notes_on_the_results": {"notes": ["A run for this analysis departs from the ground state's: a moment differs by 0.22 μB. So one of the two isn't converged, or they are in different states. For that reason its figures, which follow, don't count as the crystal's values. Filled states per atom, of the shells that this analysis covers, with their centre, and in brackets their mean energies around the 10% and the 90% mark: Rb 4p, 6.0 electrons at −8.16 eV (−8.21 to −8.10); Y 4d, 1.0 electrons at −2.74 eV (−4.39 to −1.71); Zn 3d, 9.8 electrons at −3.59 eV (−5.06 to −1.09); F 2p, 5.7 electrons at −2.31 eV (−4.65 to −0.99). Energies are from the Fermi level, and states are counted down to −12 eV, or −17 for Rb 4p and Zn 3d. A shell may have gaps between its marks, and a little weight in a distant band can pull either one far out. The d shell of Y is wide enough to take in part of its neighbours' states, so its count can be too high.", "A run for this analysis departs from the ground state's: a moment differs by 0.22 μB. So one of the two isn't converged, or they are in different states. For that reason its figures, which follow, don't count as the crystal's values. States at the Fermi level, per eV and per atom of each element: Y 4d 0.007, Zn 3d 0.435 and F 2p 0.178. So the states there are 37% Zn 3d, 61% F 2p and 2% in other orbitals. All the states, of both spins, per eV and atom: 0.195 at the Fermi level. Below it they average 0.195 over 0.3 eV and 0.710 over 1.5 eV, and above it 0.131 and 0.037. Within 1.5 eV of the Fermi level, and averaged over about 0.1 eV, that density is highest (1.69) at −1.30 eV, and stays above half of that from −2.58 to −1.18 eV, which reaches beyond those 1.5 eV. It is lowest (0.000) at the upper end of that range. The empty d shell of Rb isn't projected on, though those of Ca, Sr and Ba are. So the other atoms' figures take in part of that weight, and can read up to about a fifth higher than they would beside one of those three.", "The remaining notes are on the crystal's structure and ground state.", "The ground state's Fermi level lies about 0.5 eV below a gap of about 5.3 eV, with 1 hole between them for every 18 atoms.", "By the formula's charges, its anions' p bands have holes, which r²SCAN tends to spread too far. A real crystal would probably trap those, on single anions or between two, and so have a gap."]}, "run_times": {"this_property": ["Our DFT code, r²SCAN single point with density of states, 4 runs (18 atoms, 11×11×11 k-mesh for the density of states, spin-polarised): from 74 s to 4.2 min (both of those: 6×6×6 k-mesh) on 16 vCPUs (Intel Xeon), summing to 12 min."]}}